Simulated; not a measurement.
{"formula": "Sr2NdTaO6", "space_group": "P2_1/c", "property": "point defect", "of": {"defect": "La on Sr's site"}, "method": {"name": "HSE06 supercell at one k-point, with the atoms held where r²SCAN left them after a search in PBEsol, and corrected for its size", "program": "VASP 6.6.1, with our DFT code for the band gap and the permittivities, and pydefect 0.10.1 for the correction"}, "notes": ["Charges from +1 to −1 were calculated, in a supercell of 80 atoms whose images lie 11.7 Å apart. There, at one mean-value k-point, away from Γ, VASP relaxed ten defect structures with PBEsol, and then, with r²SCAN, the best at each charge that the defect held. A relaxation stops, often at its first step in the second functional, once it is predicted to gain under 4 meV more in the first or 8 meV in the second, and that gain is counted. One that runs out of steps may have up to 50 meV left. The size correction (after Kumagai and Oba) uses a static permittivity of 27 to 36 by axis.", "Only the nearest neighbours are listed, so longer bonds may be left out.", "In such a compound of Ta, HSE06's gap may be too wide as well as too narrow, and the levels' depths err with it.", "The remaining notes are on the crystal's structure and ground state.", "Nd is calculated as trivalent, with its 4f electrons held in the core, so their moment and levels are left out. Its PAW file is pslibrary's, regenerated with an added f projector that was set by agreement with VASP.", "The gap in r²SCAN is usually too narrow, but the 4f levels that are left out, above all Pr's and Tb's, can really lie inside a wide gap, and make the real one narrower still.", "The ground state's values with spin–orbit coupling are our DFT code's without it, plus the changes that VASP finds in r²SCAN, since our DFT code can't add it with our PAW files that hold 4f electrons in the core."], "caution": "Some of these results are doubtful; see the notes after them.", "structure": {"cell": {"a": 5.871, "b": 6.015, "c": 10.203, "beta": 124.82}, "sites": [["Sr", "4e", 0.2604, 0.0443, 0.7487], ["Nd", "2a", 0, 0, 0], ["Ta", "2d", 0.5, 0, 0.5], ["O", "4e", 0.1772, 0.0352, 0.2722], ["O", "4e", 0.2735, 0.6863, 0.0469], ["O", "4e", 0.3732, 0.2729, 0.555]], "relaxed_in": "r²SCAN", "starting_structure": "a measured one from the Crystallography Open Database"}, "values": {"host_band_gap_eV": 5.27, "stable_charges": [1, 0], "further_charges_may_be_stable": true, "transition_levels": [{"charges": "+1/0", "above_valence_band_eV": null, "below_conduction_band_eV": null}]}, "ground_state": {"method": "r²SCAN", "program": "our DFT code", "energy_above_hull_meV_per_atom": 0, "magnetic_order_without_4f_moments": "none"}, "notes_on_the_results": {"notes": ["VASP then ran HSE06 on two of the defect's structures and on the perfect cell, with the atoms held. Those are the states that were stable in r²SCAN or might become so, with any other spin that lay lowest in PBEsol but that neither of the two could hold, and the hybrid hasn't tested any other charge. The valence-band top is the perfect cell's highest level, moved by r²SCAN's step from its k-point to the true top, and the gap of 5.3 eV is HSE06's by our DFT code. These values leave out spin–orbit coupling, which narrows the ground state's gap by 0.06 eV. The 4f electrons of Nd are held in the core, so any band edge, level or trapping that they would bring is left out.", "As the Fermi level rises through the gap, the defect's charge goes from +1 to 0. (+1/0) isn't settled: at a charge of 0, the study in r²SCAN, with self-interaction taken out, traps its electron, and the hybrid binds it less than that study does, and by under 0.6 eV if at all, on a structure from that study. It isn't known whether the defect can turn negative.", "Counting from the valence-band top, the study from r²SCAN's energies, in the same gap, has (+1/0) at 4.84 eV. That study's energy at a charge of 0 isn't plain r²SCAN's, whose self-interaction tends to spread a carrier. The trapped electron's energy is taken from its orbital, as calculated in the same structure without that carrier.", "At a charge of +1, it has 8 O at 2.40 to 2.94 Å, where Sr had 8 O at 2.50 to 3.01 Å.", "With self-interaction taken out, the study in r²SCAN traps an electron 0.43 eV from the conduction-band bottom, at a charge of 0. Methods can differ by half an eV or more on such a carrier, even on one structure.", "Where La has a partly filled d or f shell, its levels are less sure, since its structures and spins come from semilocal functionals, and a hybrid too can misplace such a shell. At a charge of −1 the extra electrons spread widely from each of the search's usual starting structures that settled in PBEsol, whose conduction band lies too low. So four distorted starting structures were relaxed again at a k-point where that band lies 0.18 eV higher. None gave a settled structure with those electrons localised in the gap. A DX centre isn't ruled out.", "These further numbers aren't settled. A state at a charge of 0 isn't counted, since a carrier is bound less than in r²SCAN with its self-interaction taken out. If it is counted, then by HSE06's own states, at +1 and 0, (+1/0) lies 0.01 eV below the conduction-band bottom.", "No starting structure put a second electron into the first one's distortion, so a state with two may lie lower than any here, which would deepen its level or add one."], "on_the_method": {"known_error": "Twenty donors' levels were 0.13 eV from measured ones on average, but the eight deeper than 0.1 eV were 0.3 off and the worst 1.2."}}, "run_times": {"this_property": ["Our DFT code, r²SCAN single point (20 atoms, 36 k-points): 9 s on 4 vCPUs (Intel Xeon 6975P-C).", "Our DFT code, HSE06 single point with band energies (20 atoms, 24 k-points, bands at 4 k-points): 97 s on 16 vCPUs (AMD EPYC).", "Our DFT code, r²SCAN single point with band energies (20 atoms, 64 k-points, bands at 4 k-points): 29 s on 4 vCPUs (AMD EPYC).", "Our DFT code, r²SCAN DFPT Γ-point phonons, permittivity and Born charges with their ground state (20 atoms, 36 k-points, 144-point k-mesh for the field's response in a reduced basis): 9.6 min on 16 vCPUs (AMD EPYC).", "pydefect, finite-size charge corrections, 18 runs: 2 to 3 s each on 4 vCPUs (AMD EPYC), summing to 38 s.", "Its runs, timed or not, include those on the perfect crystal, and the semilocal search for the defect's structures."]}}